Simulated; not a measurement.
{"property": "formation energy and charge levels of a defect in a 2D semiconductor or insulator", "host": "monolayer WS₂ (2H) under 2% biaxial tension", "formula": "WS2", "defect": "Sn on a site of W", "symbol": "Sn_W", "series": ["Atoms on a site of W, in monolayer WS₂ under 2% biaxial tension, with what is put in changing", "Sn_W in monolayer WS₂, with the biaxial strain changing"], "method": "Plane-wave PAW DFT in our DFT code, on a free-standing monolayer that repeats only in its plane, with no symmetry and no vibrations. r²SCAN+rVV10 made 61 rough relaxations in a cell of 48 sites at one k-point, from different sites, remade bonds, random moves and net spins, and from the lowest neutral shapes among 120 relaxations in a learned potential. The search had no starts from the learned potential PET-MAD. In 3,051 other cases its starts gave a neutral form over 0.1 eV (4% of a typical gap) below the other first starts' in 1.0%, and such a form of another defect in 2.4%. That test covered only neutral states. r²SCAN+rVV10 relaxed the lowest few at each charge in the main cell of 108 sites at Γ, and HSE06, which has no dispersion here, relaxed the lowest few of those, and each charge's shape at the next. r²SCAN+rVV10 also tried HSE06's lowest. rev-vdW-DF2 relaxed only r²SCAN+rVV10's lowest, or failing that HSE06's. Each of these three functionals has its own lattice, which is strained and held. Forces were brought under 0.025 eV/Å. The charges from −2 to +2 were tried. The screened hybrid is a single point on HSE06's structure. It is r²SCAN with a share of exact exchange that follows the sheet's calculated screening, from 6% at short range to 100% at long range. Spin–orbit coupling is only in the values that name it, which are single points with any moment along the normal. Each listed charge's lowest state in the main cell was tested by our DFT code's search for lower electronic states. A charged cell is corrected to a lone defect by our own form of the dielectric-slab correction (after Komsa and others, Phys. Rev. X 4, 031044), with r²SCAN+rVV10's static polarisabilities and the far atoms' potentials.", "lab_check_and_known_error": "This kind missed its lab check for levels, sites and ionisation energies, and passed it for the type of doping. The levels were measured by tunnelling in Mo and W dichalcogenides on substrates, while these sheets are free, and are themselves uncertain by 0.1 to 0.35 eV. With spin–orbit shifts added, HSE06's one-electron levels missed 21 measured depths by 0.30 eV on average (14% of the gap, against a mark of 10%), mostly by being shallower, and ordered 87% of clearly different pairs rightly. Its charge transition levels missed 12 by 0.29 eV (15%), the screened hybrid's by 0.27 (14%), and both ordered only 55% rightly. HSE06 had the measured type of doping in 24 of 26 cases, and the site, shape or spin in 10 of 14, some of them measured on thicker crystals, and two hosts' ionisation energies missed by 3% on average. Before doubtful measurements were set aside those were 25 of 29, 10 of 15 and, for three hosts, 6%. No formation energy was checked against a measurement. In r²SCAN+rVV10, and mostly in Mo and W dichalcogenides, a cell about twice as large moved formation energies and levels by 0.02 eV on average (under 1% of the mean energy or gap), though a shallow carrier's can move by 0.2. In that functional VASP repeated 49 formation energies to 0.02 eV on average (0.7% of their mean size), and 99 levels to under 0.01 eV (0.3% of the gap). In 59 cases from across this kind, a search with three times the starts found an HSE06 state that was over 0.1 eV lower (4% of a typical gap) at 10 of 195 charges, by up to 0.85 eV, though at none in a Mo or W dichalcogenide.", "definitions": "A defect counts as named while its guests stay near their sites and no other atom leaves its own by most of a bond. Other defects of the same atoms, such as swaps, weren't searched in full. Charge transition levels are thermodynamic, between the lowest shapes and spins found at each charge, and include the weakly screened energy of charging a sheet in vacuum. Of the band gaps, only the screened hybrid's and G₀W₀'s have that energy too, so a level just beyond another method's edge (a negative depth) can be inside a free sheet's gap. The screened hybrid's depths can be a few tenths of an eV too large, as its gap is mostly wider than G₀W₀'s and lacks spin–orbit coupling. A substrate or a dielectric would narrow the gap, and make donors and acceptors shallower. A carrier spreads over the cell if its mean weight on the outer half of the atoms is over 60% of that on all. A charge that is only such a carrier isn't counted, and a method that doesn't hold a charge has no value for its levels. A defect that is positive at mid-gap acts as a donor, and one that is negative as an acceptor, while a neutral one may still be a deep trap. There two charges are given where a level lies within 0.1 eV, and a neutral defect's spread carrier counts as given up. The screening length is 2π times the in-plane polarisability. One-electron levels are Kohn–Sham eigenvalues above that method's valence band, aligned by the far atoms with no charge correction. They're among the ten bands on either side of the last filled one, less those that spread over the cell. Without spin or spin–orbit coupling each holds two electrons. HSE06's solid reservoirs have r²SCAN+rVV10's cells, which are scaled to its own minimum unless they hold layers, chains or molecules. In a limit that is rich in one of the host's elements, the monolayer sets the other's, and no further compound is considered. A method in which the monolayer is unstable against its elements has no such limits. Heights count from the bent sheet, and nearest atoms are in Å from the defect's middle, with z along the normal. Moments are Hirshfeld's. A small v is a vacancy.", "notes": ["Sn_W(+1) has another spin within 0.05 eV in HSE06, so its spin is undecided.", "Sn_W(+1) ended with other moments in r²SCAN+rVV10 with spin–orbit coupling than it started with.", "Sn_W(0) has another spin within 0.05 eV in HSE06, so its spin is undecided.", "In HSE06 the level to the charge +2 lies well inside the valence band, and isn't listed.", "In HSE06 the charge +1 is stable over less than 0.15 eV, which is within the method's error."], "host_values": {"lattice_constants_Å": {"HSE06": [3.222], "r²SCAN+rVV10": [3.233], "rev-vdW-DF2": [3.237]}, "bonds_in_HSE06_Å": {"W–S": [2.41]}, "band_gap_eV": {"HSE06": 1.87, "screened hybrid": 2.42, "r²SCAN+rVV10": 1.47, "rev-vdW-DF2": 1.45, "r²SCAN+rVV10 with spin–orbit coupling": 1.43}, "valence_band_from_the_vacuum_eV": {"HSE06": -6.02, "screened hybrid": -6.32, "r²SCAN+rVV10": -5.82, "rev-vdW-DF2": -5.87, "r²SCAN+rVV10 with spin–orbit coupling": -5.79}, "static_screening_length_in_r²SCAN+rVV10_Å": 39.2, "formation_energy_eV_per_formula_unit": {"HSE06": -2.7, "r²SCAN+rVV10": -2.51, "rev-vdW-DF2": -2.45}}, "formation_energy_when_neutral_eV": {"from α-Sn and bcc W": {"HSE06": 4.99, "r²SCAN+rVV10": 4.6, "rev-vdW-DF2": 4.69}, "on the two limits": "They are lower bounds, since a guest's own compounds with the host's elements may form first, which can raise them by several eV.", "W-rich, with Sn from α-Sn": {"HSE06": 4.99, "r²SCAN+rVV10": 4.6, "rev-vdW-DF2": 4.69}, "S-rich, with Sn from α-Sn": {"HSE06": 2.29, "r²SCAN+rVV10": 2.09, "rev-vdW-DF2": 2.23}}, "charge_with_the_Fermi_level_at_mid_gap": {"HSE06": "0 or -1", "screened hybrid": "0", "r²SCAN+rVV10": "0 or -1", "rev-vdW-DF2": "0 or -1"}, "charges_stable_within_the_gap": {"HSE06": [1, 0, -1], "screened hybrid": [1, 0, -1, -2]}, "charge_transition_levels": [{"transition": "(+1/0)", "from_the_vacuum_eV": {"HSE06": -5.88, "screened hybrid": -5.89, "r²SCAN+rVV10": -5.88, "rev-vdW-DF2": -5.96, "r²SCAN+rVV10 with spin–orbit coupling": -5.86}, "above_the_valence_band_eV": {"HSE06": 0.14, "screened hybrid": 0.43, "r²SCAN+rVV10": -0.06, "rev-vdW-DF2": -0.09, "r²SCAN+rVV10 with spin–orbit coupling": -0.06}, "below_the_conduction_band_eV": {"HSE06": 1.73, "screened hybrid": 1.99, "r²SCAN+rVV10": 1.53, "rev-vdW-DF2": 1.54, "r²SCAN+rVV10 with spin–orbit coupling": 1.49}}, {"transition": "(0/-1)", "from_the_vacuum_eV": {"HSE06": -4.99, "screened hybrid": -5.01, "r²SCAN+rVV10": -5.01, "rev-vdW-DF2": -5.1, "r²SCAN+rVV10 with spin–orbit coupling": -4.99}, "above_the_valence_band_eV": {"HSE06": 1.03, "screened hybrid": 1.31, "r²SCAN+rVV10": 0.8, "rev-vdW-DF2": 0.77, "r²SCAN+rVV10 with spin–orbit coupling": 0.8}, "below_the_conduction_band_eV": {"HSE06": 0.84, "screened hybrid": 1.11, "r²SCAN+rVV10": 0.67, "rev-vdW-DF2": 0.68, "r²SCAN+rVV10 with spin–orbit coupling": 0.62}}, {"transition": "(-1/-2)", "from_the_vacuum_eV": {"HSE06": -4.11, "screened hybrid": -4.13, "r²SCAN+rVV10": -4.14, "rev-vdW-DF2": -4.22, "r²SCAN+rVV10 with spin–orbit coupling": -4.11}, "above_the_valence_band_eV": {"HSE06": 1.91, "screened hybrid": 2.19, "r²SCAN+rVV10": 1.68, "rev-vdW-DF2": 1.65, "r²SCAN+rVV10 with spin–orbit coupling": 1.68}, "below_the_conduction_band_eV": {"HSE06": -0.04, "screened hybrid": 0.23, "r²SCAN+rVV10": -0.21, "rev-vdW-DF2": -0.2, "r²SCAN+rVV10 with spin–orbit coupling": -0.25}}], "agreement_of_the_methods": "HSE06, r²SCAN+rVV10 and rev-vdW-DF2 agree on the sign of the formation energy from the elements, and span 0.39 eV, or 8% of the largest. HSE06, screened hybrid, r²SCAN+rVV10 and rev-vdW-DF2 agree on its charge at mid-gap, though a level lies close to there. From the vacuum, the 4 functionals' (+1/0) levels span 0.08 eV, or 4% of HSE06's gap. From the vacuum, the 4 functionals' (0/-1) levels span 0.11 eV, or 6% of HSE06's gap. From the vacuum, the 4 functionals' (-1/-2) levels span 0.11 eV, or 6% of HSE06's gap.", "states": [{"charge": 1, "method": "HSE06", "net_spin_μB": 3, "structure": "One Sn lies on a site of W, with 6 S at 2.55 Å and 6 W at 3.36 Å.", "largest_moments_μB": ["W 0.36", "W 0.36", "W 0.36", "W 0.36", "W 0.36", "W 0.36", "Sn 0.14"], "Bader_charges_e": ["Sn +1.61"], "one_electron_levels_in_the_gap_eV": {"HSE06": ["1.57: up, empty, 78% on W, 21% on S", "0.78 (×2): down, empty, 61% on W, 36% on S", "0.86: down, empty, 65% on W, 27% on S, 8% on Sn"], "r²SCAN+rVV10 with spin–orbit coupling": ["0.34: empty", "0.37: empty", "0.44: empty", "1.30: empty"]}, "charge_correction_eV": 0.74, "nearest_atoms": ["Sn 0.00 0.00 0.00", "S 1.76 -1.02 1.54", "S 1.76 -1.02 -1.54", "S 0.00 2.03 -1.55", "S -1.76 -1.02 -1.55", "S 0.00 2.03 1.54", "S -1.76 -1.02 1.54", "W -1.65 2.93 0.00", "W 1.71 -2.89 0.00", "W 3.36 -0.03 0.00", "W -3.36 -0.04 0.00", "W 1.65 2.93 0.00", "W -1.71 -2.89 0.00"], "next_states_found": [{"higher_by_eV": {"HSE06": 0.02}, "net_spin_μB": 1, "structure": "One Sn lies on a site of W, with 6 S at 2.55 Å and 6 W at 3.36 Å. Its moments are opposed (a broken-symmetry state), so this isn't a true gap between multiplets."}]}, {"charge": 0, "method": "HSE06", "net_spin_μB": 2, "structure": "One Sn lies 0.05 Å sideways from a site of W, with 6 S at 2.52 (×4) and 2.60 (×2) Å and 6 W at 3.30 (×2), 3.35 (×2) and 3.41 (×2) Å.", "largest_moments_μB": ["W 0.38", "W 0.38", "W 0.34", "W 0.34", "Sn 0.10"], "Bader_charges_e": ["Sn +1.63"], "one_electron_levels_in_the_gap_eV": {"HSE06": ["0.22: up, filled, 64% on W, 32% on S", "1.72: up, empty, 78% on W, 21% on S", "0.23: down, filled, 63% on W, 33% on S", "0.96 (×2): down, empty, 63% on W, 32% on S, 5% on Sn"], "r²SCAN+rVV10 with spin–orbit coupling": ["0.08: filled", "0.21 (×2): filled", "0.49: empty", "0.57: empty"]}, "nearest_atoms": ["Sn 0.00 0.00 -0.01", "S -0.04 2.00 -1.55", "S 1.71 -1.03 -1.55", "S -0.04 1.99 1.54", "S 1.71 -1.03 1.54", "S -1.81 -1.05 1.53", "S -1.82 -1.05 -1.54", "W 1.65 2.85 0.00", "W 3.30 0.00 0.00", "W -1.67 2.90 0.00", "W 1.68 -2.90 0.00", "W -3.41 -0.07 -0.01", "W -1.77 -2.92 -0.01"], "next_states_found": [{"higher_by_eV": {"HSE06": 0.01}, "net_spin_μB": 0, "structure": "One Sn lies 0.05 Å sideways from a site of W, with 6 S at 2.52 (×4) and 2.60 (×2) Å and 6 W at 3.29 (×2), 3.35 (×2) and 3.41 (×2) Å. Its moments are opposed (a broken-symmetry state), so this isn't a true gap between multiplets."}, {"higher_by_eV": {"HSE06": 0.33}, "net_spin_μB": 0, "structure": "One Sn lies on a site of W, with 6 S at 2.49 (×2) and 2.59 (×4) Å and 6 W at 3.32 (×2), 3.35 (×2) and 3.37 (×2) Å."}]}, {"charge": -1, "method": "HSE06", "net_spin_μB": 1, "structure": "One Sn lies on a site of W, with 6 S at 2.50 (×2) and 2.56 (×4) Å and 6 W at 3.32 (×2), 3.36 (×3) and 3.38 Å.", "largest_moments_μB": ["W 0.37", "W 0.37"], "Bader_charges_e": ["Sn +1.64"], "one_electron_levels_in_the_gap_eV": {"HSE06": ["0.11: up, filled, 64% on W, 33% on S", "0.33: up, filled, 63% on W, 34% on S", "0.42: up, filled, 65% on W, 30% on S, 5% on Sn", "0.35: down, filled, 62% on W, 35% on S", "0.41: down, filled, 65% on W, 31% on S, 5% on Sn", "1.10: down, empty, 63% on W, 32% on S, 5% on Sn"], "r²SCAN+rVV10 with spin–orbit coupling": ["0.07: filled", "0.28: filled", "0.31: filled", "0.41 (×2): filled", "0.66: empty"]}, "charge_correction_eV": 0.75, "nearest_atoms": ["Sn 0.00 0.00 0.00", "S 1.71 -0.99 1.54", "S 1.71 -0.99 -1.54", "S -1.78 -1.03 -1.53", "S -1.78 -1.03 1.54", "S 0.00 2.05 -1.54", "S 0.00 2.05 1.54", "W 3.32 0.02 0.00", "W 1.64 -2.89 0.00", "W 1.67 2.91 0.00", "W -3.37 -0.06 0.00", "W -1.64 2.95 0.00", "W -1.69 -2.91 0.00"]}, {"charge": -2, "method": "HSE06", "net_spin_μB": 0, "structure": "One Sn lies on a site of W, with 6 S at 2.53 Å and 6 W at 3.35 Å.", "Bader_charges_e": ["Sn +1.66"], "one_electron_levels_in_the_gap_eV": {"HSE06": ["0.51 (×2): filled, 62% on W, 36% on S", "0.56: filled, 67% on W, 27% on S, 6% on Sn"], "r²SCAN+rVV10 with spin–orbit coupling": ["0.37 (×2): filled", "0.51 (×2): filled", "0.57 (×2): filled"]}, "charge_correction_eV": 3.01, "nearest_atoms": ["Sn 0.00 0.00 0.00", "S 0.00 2.02 -1.53", "S -1.75 -1.01 1.53", "S 0.00 2.02 1.53", "S 1.75 -1.01 -1.53", "S -1.75 -1.01 -1.53", "S 1.75 -1.01 1.53", "W -1.68 -2.90 0.00", "W 1.67 2.91 0.00", "W 1.68 -2.90 0.00", "W 3.35 -0.01 0.00", "W -3.35 -0.01 0.00", "W -1.67 2.91 0.00"]}], "lowest_neutral_shapes_of_the_search": [{"method": "r²SCAN+rVV10, roughly, in the small cell", "above_the_lowest_eV": 0.0, "net_spin_μB": 2, "structure": "One Sn lies on a site of W, with 6 S at 2.53 (×4) and 2.59 (×2) Å and 6 W at 3.32 (×2), 3.34 (×2) and 3.38 (×2) Å."}, {"method": "r²SCAN+rVV10, roughly, in the small cell", "above_the_lowest_eV": 2.04, "net_spin_μB": 0, "structure": "One Sn lies 0.68 Å sideways from a site of W, with 6 S at 2.46 (×4) and 2.70 (×2) Å and 4 W at 2.80 (×2) and 3.46 (×2) Å. Of the host's atoms, these have drawn together: S–S from 3.08 to 2.13 Å."}], "run_times": ["r²SCAN+rVV10 single point in our DFT code (48 atoms): 14 s on 4 vCPUs (AMD EPYC).", "r²SCAN+rVV10 rough relaxations of the search, up to eight in turn, in our DFT code, 16 runs (48 atoms): 32 to 799 s each on 4 vCPUs (AMD EPYC 9755).", "relaxations with a learned potential, and not DFT (48 atoms): 9 s on one shared H100.", "r²SCAN+rVV10 single point in our DFT code, 6 runs (108 atoms): 24 to 104 s each on 16 vCPUs (AMD EPYC, AMD EPYC 9755, Intel Xeon 6975P-C).", "r²SCAN+rVV10 relaxation in our DFT code, 8 runs (108 atoms): 87 to 228 s each on 16 vCPUs (AMD EPYC 9755, Intel Xeon 6975P-C).", "HSE06 single point in our DFT code (108 atoms): 12 s on one H200.", "HSE06 relaxation in our DFT code, 9 runs (108 atoms): 13 to 27 s each on one H100.", "HSE06 search for a lower electronic state in our DFT code, 5 runs (108 atoms): 29 to 39 s each on one H100.", "screened hybrid single point in our DFT code (108 atoms): 218 s on 32 vCPUs (AMD EPYC).", "screened hybrid single point with a search for a lower electronic state in our DFT code, 5 runs (108 atoms): 34 to 106 s each on one H100.", "rev-vdW-DF2 single point in our DFT code (108 atoms): 20 s on 16 vCPUs (AMD EPYC).", "rev-vdW-DF2 relaxation with a search for a lower electronic state in our DFT code, 5 runs (108 atoms): 102 to 293 s each on 16 vCPUs (AMD EPYC 9755).", "r²SCAN+rVV10 search for a lower electronic state in our DFT code, 5 runs (108 atoms): 304 to 1,854 s each on 16 vCPUs (AMD EPYC 9755, Intel Xeon 6975P-C).", "r²SCAN+rVV10 spin–orbit single point in our DFT code (108 atoms): 127 s on 32 vCPUs (Intel Xeon).", "r²SCAN+rVV10 spin–orbit single point with a search for a lower electronic state in our DFT code, 4 runs (108 atoms): 17 to 68 s each on one H100."]}